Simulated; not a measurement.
{"formula": "LaSbS2Br2", "space_group": "P2_1/c", "property": "Bader charges", "method": {"name": "r²SCAN+rVV10, with Bader's analysis of the density", "program": "our DFT code", "known_error": "In our tests on over 100 crystals, our DFT code's and VASP's mean charges of an element differed by 0.01 e in the median, and by about 0.3 e at most, in perchlorates, where our DFT code's match a calculation with all the electrons."}, "notes": ["Sites are numbered by element in the order of the structure's list, and are given only where an element's atoms differ by 0.05 e or more.", "A Bader charge is not an oxidation state: in a salt it's usually smaller, and in an alloy it also counts how the atoms share the space.", "Our own script averages the atoms' charges, and gives any maximum of the density on a bond between two like atoms of a non-metal or metalloid to those atoms.", "The values leave out spin–orbit coupling.", "The remaining notes are on the crystal's structure and ground state.", "The gap in r²SCAN+rVV10 is typically 20 to 30% too narrow, by our tests."], "values": {"mean_charges_e": {"La": 2.0, "Sb": 1.31, "S": -0.96, "Br": -0.69}, "charges_of_unlike_sites_e": {"S1": -0.89, "S2": -1.04, "S3": -1.05, "S4": -0.87}, "mean_basin_volumes_Å3": {"La": 20.7, "Sb": 25.8, "S": 26.1, "Br": 34.8}}, "structure": {"cell": {"a": 8.796, "b": 9.226, "c": 17.235, "beta": 104.43}, "sites": [["La", "4e", 0.1125, 0.1307, 0.2354], ["La", "4e", 0.3775, 0.6239, 0.256], ["Sb", "4e", 0.2277, 0.6584, 0.9462], ["Sb", "4e", 0.2328, 0.0464, 0.9569], ["S", "4e", 0.0287, 0.6498, 0.4492], ["S", "4e", 0.1613, 0.6699, 0.8017], ["S", "4e", 0.1644, 0.0703, 0.8121], ["S", "4e", 0.4262, 0.6481, 0.4483], ["Br", "4e", 0.0532, 0.617, 0.1261], ["Br", "4e", 0.3375, 0.5668, 0.6573], ["Br", "4e", 0.3419, 0.1801, 0.6647], ["Br", "4e", 0.4223, 0.1208, 0.3685]], "relaxed_in": "r²SCAN+rVV10", "starting_structure": "a measured one from the Crystallography Open Database"}, "ground_state": {"method": "r²SCAN+rVV10", "program": "our DFT code", "energy_above_hull_meV_per_atom": 0, "magnetic_order": "none"}, "run_times": {"this_property": ["Our DFT code, r²SCAN+rVV10 single point with Bader charges (48 atoms, 36 k-points): 66 s on 16 vCPUs (AMD EPYC)."]}}